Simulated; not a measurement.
{"formula": "Pt2AuZn8", "space_group": "Immm", "property": "relaxed structure and formation energy", "method": {"name": "r²SCAN", "program": "dft", "known_error": "On alloys and other crystals with few anions or none in our tests, it missed measured formation enthalpies by 0.05 eV per atom and volumes by 1.5% on average. Its competing phases and elements may have used any of our builds. Put on one zero, their energies agreed within 0.13 meV per atom in nine of ten, but about one magnetic run in fifty ended in another state."}, "notes": ["A learned potential took the relaxation's first steps, and DFT finished it. No distortion of lower symmetry was looked for, except any that an order of spins or orbitals brings, so the crystal may be unstable against one.", "The values with spin–orbit coupling rest on a further run, with no atom moved. All the others leave it out.", "The hull is built from a list of measured and predicted phases of these elements, in the same method. Most of those were relaxed by a learned potential and then loosely by DFT, which in a few left the potential's cell as it was.", "In our tests the cohesive energies of 22 transition metals missed by 0.4 eV per atom on average, and a compound carries its elements' errors in proportion.", "The states at the Fermi level are averaged over about 0.1 eV.", "A label such as Zn1 counts that element's sites, in the structure's order.", "The formation energy is relative to fcc Pt, fcc Au and hcp Zn.", "Our list of phases has no other structure of this formula, so none was compared."], "structure": {"cell": {"a": 4.074, "b": 7.086, "c": 11.428}, "sites": [["Pt", "4i", 0, 0, 0.3031], ["Au", "2a", 0, 0, 0], ["Zn", "4h", 0, 0.1898, 0.5], ["Zn", "4j", 0.5, 0, 0.1521], ["Zn", "8l", 0, 0.2846, 0.1537]], "relaxed_in": "r²SCAN", "before_relaxation": {"source": "a calculated one from the Alexandria database", "space_group": "Immm", "cell": {"a": 4.132, "b": 7.149, "c": 11.608}, "sites": [["Pt", "4i", 0, 0, 0.3021], ["Au", "2a", 0, 0, 0], ["Zn", "4h", 0, 0.1887, 0.5], ["Zn", "4j", 0.5, 0, 0.1524], ["Zn", "8l", 0, 0.2855, 0.1534]]}}, "values": {"formation_energy_eV_per_atom": -0.342, "energy_above_hull_meV_per_atom": 32, "cohesive_energy_eV_per_atom": 2.76, "band_gap_eV": 0.0, "states_at_fermi_level_per_eV_per_atom": 0.25, "unenhanced_sommerfeld_coefficient_mJ_per_K2_per_mol_of_atoms": 0.58, "density_g_per_cm3": 11.18, "volume_Å3_per_atom": 14.99, "magnetic_order": "none", "formation_energy_with_spin_orbit_eV_per_atom": -0.334, "band_gap_with_spin_orbit_eV": 0.0, "states_at_fermi_level_with_spin_orbit_per_eV_per_atom": 0.25, "dimensions_of_bonding": 3, "is_polar": false, "nearest_neighbours_Å": {"Pt–Zn": 2.59, "Au–Zn": 2.67}, "neighbours": {"Pt": "10 Zn at 2.59 to 2.67 Å", "Au": "12 Zn (4 at 2.67, 4 at 2.68 and 4 at 3.00 Å) [cuboctahedron]", "Zn1": "2 Pt at 2.62 Å, 7 Zn (1 at 2.69, 4 at 2.70 and 2 at 2.80 Å) and 2 Au at 3.00 Å", "Zn2": "2 Pt at 2.67 Å, 2 Au at 2.68 Å and 8 Zn (2 at 2.69, 2 at 2.80 and 4 at 2.87 Å) [cuboctahedron]", "Zn3": "3 Pt (2 at 2.59 and 1 at 2.64 Å), 1 Au at 2.67 Å and 8 Zn at 2.69 to 3.05 Å"}, "shortest_distances_of_other_pairs_Å": {"Pt–Au": 3.46}, "lowest_mixture_of_other_formulas": [{"formula": "PtZn3", "space_group": "I4/mmm", "share_of_atoms": 0.727, "formation_energy_eV_per_atom": -0.441, "structure_is_from": "the Materials Project"}, {"formula": "Au2Zn3", "space_group": "Cmcm", "share_of_atoms": 0.151, "formation_energy_eV_per_atom": -0.211, "structure_is_from": "Alexandria"}, {"formula": "AuZn3", "space_group": "Pm-3n", "share_of_atoms": 0.121, "formation_energy_eV_per_atom": -0.18, "structure_is_from": "the Materials Project"}], "energy_above_that_mixture_meV_per_atom": 32}, "notes_on_the_results": {"notes": ["No lower state came from starting with parallel or opposed spins."]}, "run_times": {"relaxation_and_ground_state": ["The learned potential PET-MAD, first guess at the structure, which DFT may not use (11 atoms): 10 s on 4 vCPUs (AMD EPYC).", "r²SCAN single point, 8 runs (11 atoms): from 10 s (189 k-points, light settings) to 25 s (189 k-points, spin-polarised, light settings) on 4 vCPUs (AMD EPYC), summing to 2.3 min.", "r²SCAN single point, 4 runs (22 atoms, 144 k-points, spin-polarised, light settings): 16 to 24 s each on 16 vCPUs (AMD EPYC), summing to 77 s.", "r²SCAN relaxation, 2 runs (11 atoms): 13 s (288 k-points, 6 steps) and 14 s (540 k-points, 5 steps) on 16 vCPUs (AMD EPYC).", "r²SCAN single point with band energies (11 atoms, 300 k-points, bands at 233 k-points): 14 s on 16 vCPUs (AMD EPYC).", "r²SCAN single point with density of states (11 atoms, 128 k-points, 1,024-point k-mesh for the density of states): 13 s on 16 vCPUs (AMD EPYC).", "r²SCAN+SOC single point with density of states (11 atoms, 128 k-points, 1,024-point k-mesh for the density of states): 36 s on 16 vCPUs (AMD EPYC).", "Together these used 55 vCPU-minutes."]}}